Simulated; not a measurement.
{"formula": "Ba2NpTiS6", "space_group": "Fm-3m", "property": "band gap", "method": {"name": "HSE06, without phonons or spin–orbit coupling", "program": "dft", "known_error": "We have no test on such magnets, and in our tests on four magnetic dioxides of actinides HSE06 missed the measured gap by 0.3 eV on average."}, "notes": ["HSE06 with spin–orbit coupling isn't set up here for magnets.", "Spin–orbit coupling, which is left out, splits a partly filled f shell, and may change this gap markedly.", "The remaining notes are on the crystal's structure and ground state.", "A partly filled 5f shell has several states in r²SCAN, and a calculation can end in one that is up to 0.1 eV per atom above the lowest, with another gap and another ranking of the magnetic orders.", "The ground state's moments on neptunium are the spins alone, without the orbital moments that spin–orbit coupling brings. The real moments on neptunium, and their order, may be quite different, or they may vanish.", "r²SCAN puts the filled 5f levels of neptunium too high and the empty ones too low, so the real gap may be much wider than r²SCAN's.", "The ground state's two gaps alone don't show whether spin–orbit coupling has inverted the bands.", "r²SCAN+rVV10 can choose the wrong magnetic order, or give one to a crystal that really has none."], "caution": "The crystal's structure or ground state is in some doubt; see the notes after the results.", "structure": {"cell": {"a": 10.007}, "sites": [["Ba", "8c", 0.25, 0.25, 0.25], ["Np", "4a", 0, 0, 0], ["Ti", "4b", 0.5, 0.5, 0.5], ["S", "24e", 0.2603, 0, 0]], "relaxed_in": "r²SCAN+rVV10", "starting_structure": "a calculated one from the Alexandria database"}, "values": {"band_gap_eV": 1.12, "gap_type": "direct", "valence_top_at": "Γ", "conduction_bottom_at": "Γ", "least_direct_gap_eV": 1.12, "band_gap_with_spin_orbit_eV": null}, "ground_state": {"method": "r²SCAN+rVV10", "program": "dft", "energy_above_hull_meV_per_atom": 68, "band_gap_eV": 0.34, "band_gap_with_spin_orbit_eV": 0.18, "magnetic_order": "ferromagnetic"}, "notes_on_the_results": {"notes": ["Both edges belong to the majority spin.", "The remaining notes are on the crystal's structure and ground state.", "A distortion to a lower symmetry shifts atoms by up to 0.01 Å, which is averaged out in the structure that is given."]}, "run_times": {"this_property": ["HSE06 single point with band energies, 2 runs (10 atoms, 3×3×3 k-mesh, bands at 4 k-points, spin-polarised): 70 s to 3.9 min each on 16 vCPUs (Intel Xeon).", "PBEsol+U single point, 2 runs (10 atoms, 2×2×2 k-mesh, spin-polarised): 6 to 8 s each on 4 vCPUs (Intel Xeon).", "PBEsol+U search for the lowest filling of the orbitals (10 atoms, 2×2×2 k-mesh, spin-polarised, light settings): 33 s on 4 vCPUs (Intel Xeon).", "Together these used 84 vCPU-minutes."]}}